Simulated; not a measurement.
{"formula": "DyPd2Sn", "space_group": "Fm-3m", "property": "phonon-limited electrical resistivity", "method": {"name": "Harmonic phonons and their coupling to the electrons by linear response in r²SCAN, without spin–orbit coupling, and then the Boltzmann equation, whose result our own script scales to the converged plasma energy", "program": "our DFT code", "known_error": "In our tests it gave 0.35 to 1.6 times the measured resistivities of 37 compounds, and typically 0.85 times, but no crystal in those tests has 4f moments."}, "notes": ["The mesh of phonons stands for a supercell 14 Å wide. The electrons' smearing of 0.4 eV, with which the phonons were calculated, can hide a weak charge-density wave. For the sums over the Fermi surface, the phonons and their coupling were interpolated onto a much denser mesh.", "In our tests on 20 superconductors, λ in r²SCAN was typically 1.5 times the value inferred from experiment.", "The remaining notes are on the crystal's structure and ground state.", "A real form can lie above another if it is made at high pressure or temperature. DFT can also misrank two forms, as r²SCAN puts rutile above anatase, and hcp Co above bcc.", "Dy is calculated as trivalent, with its 4f electrons held in the core, so their moment and levels are left out. Its PAW file is pslibrary's, regenerated with an added f projector that was set by agreement with VASP.", "The ground state's values with spin–orbit coupling are our DFT code's without it, plus the changes that VASP finds in r²SCAN, since our DFT code can't add it with our PAW files that hold 4f electrons in the core."], "caution": "Some of these results are doubtful; see the notes after them.", "values": {"resistivity_300K_microohm_cm": 87, "resistivity_rise_300K_percent_per_K": 0.34, "resistivity_77K_microohm_cm": 21, "resistivity_of_8nm_wire_along_best_of_three_axes_300K_microohm_cm": 110, "current_weighted_mean_free_path_300K_nm": 2.4, "drude_lifetime_300K_fs": 2.8, "electronic_thermal_conductivity_by_wiedemann_franz_300K_W_per_m_K": 8.5, "plasma_energy_eV": 4.5, "root_mean_square_fermi_speed_1e6_m_per_s": 0.57, "states_of_both_spins_at_fermi_level_per_eV_per_atom": 0.46, "electron_phonon_coupling_lambda": 1.54, "transport_electron_phonon_coupling": 1.69, "phonon_energy_below_which_half_of_the_transport_coupling_lies_meV": 3.7, "phonon_energy_below_which_half_of_the_resistivity_at_77K_lies_meV": 3.6}, "structure": {"cell": {"a": 6.735}, "sites": [["Dy", "4a", 0, 0, 0], ["Pd", "8c", 0.25, 0.25, 0.25], ["Sn", "4b", 0.5, 0.5, 0.5]], "relaxed_in": "r²SCAN", "starting_structure": "a measured one from the Crystallography Open Database"}, "ground_state": {"method": "r²SCAN", "program": "our DFT code", "energy_above_hull_meV_per_atom": 15, "magnetic_order_without_4f_moments": "none"}, "notes_on_the_results": {"notes": ["Half of λ_tr comes from phonons under 3.7 meV. Phonons this soft may be real, or too soft. In our test, r²SCAN gave Cd such phonons, and two to three times its measured resistivity.", "In μΩ cm, the resistivity is 1207 times the transport coupling, λ_tr, over the square of the plasma energy in eV, times 1.00 for how fully 300 K excites the phonons, and times 0.87 for the rest: the current favours the states that scatter least, and the bands change within kT of the Fermi level. The rise with temperature and the value at 77 K are by Ziman's formula, which at 77 K lay 10 to 80% above the full Boltzmann equation in our tests.", "The mean free path is so short that a real crystal's resistivity would begin to saturate, below the value given. The wire is a square one along an edge of the cubic cell, whose walls scatter every electron diffusely. Wires in other directions may differ: in our two tests on cubic metals, they gave up to 7% more in NiAl, and about twice as much in ReO₃.", "The mean free path isn't scaled to the converged plasma energy, and its convergence with the mesh for the Fermi surface wasn't checked. With an eighth of the points on the mesh for the Fermi surface, the resistivity comes out 2% lower, and the wire's differs by 1%. The full mesh's density of states is within 3% of the converged one. There were 2 runs, in which the phonons' mesh, the k-points and the Fermi surface's mesh stood for supercells of the following widths. At 12, 35 and 117 Å, the softest phonons depended much on their interpolation, and λ was 1.49. The run at 14, 43 and 114 Å gave this result. Since another run had very soft or imaginary phonons, the crystal may be nearly unstable, and the result is rougher than usual. At q = (0.5, 0.5, 0.5) in the reciprocal axes of the cell that is given, where a distortion would double the primitive cell, the phonons are merely interpolated, so an instability there could be missed.", "Its λ is over 1.3, and one so large is often overstated. In our test, three compounds with one got about two to four times the λ that measurements give. The resistivity rises with λ. The 4f moments of Dy, which would scatter the carriers too, are left out.", "The remaining notes are on the crystal's structure and ground state.", "The crystal lies 15 meV per atom above another structure of this formula, one from OQMD in space group P6_3/mmc."]}, "run_times": {"this_property": ["Our DFT code, r²SCAN single point (4 atoms, 5×5×5 k-mesh): 4 s on 4 vCPUs (Intel Xeon).", "Our DFT code, r²SCAN relaxation, 2 runs (4 atoms): 11 s (8×8×8 k-mesh, 3 steps) and 11 s (14×14×14 k-mesh, 2 steps) on 4 vCPUs (Intel Xeon).", "Our DFT code, r²SCAN DFPT electron–phonon coupling with its ground state, Boltzmann resistivity and Eliashberg equations, 2 runs (4 atoms): 3.8 min (9×9×9 k-mesh, 3×3×3 q-mesh, 24×24×24 fine k- and q-mesh) and 9.9 min (432 k-points, 16-point q-mesh, 16,000-point fine k- and q-mesh) on 16 vCPUs (Intel Xeon).", "Together these used 3.7 vCPU-hours."]}}